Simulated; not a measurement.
{"formula": "LiCaPuO5", "space_group": "C2/c", "property": "magnetic ordering temperature, exchange couplings and magnons", "method": {"name": "r²SCAN+U (U = 1 eV on Pu) fit to collinear orders' energies, with a classical Monte Carlo", "program": "The DFT code and UppASD 6.0.2", "known_error": "Our tests had too few crystals with such spins to give its error."}, "notes": ["These values belong to the calculated collinear order, which may well not be the real one, and another order would have others.", "The couplings are from the energies of collinear orders, with the relaxed crystal held. 19 runs were made, in cells of up to 32 atoms. The k-meshes have 24 to 45 points.", "The Curie–Weiss temperature is much rougher than an ordering temperature, and can have the wrong sign where couplings compete.", "With the same couplings, quantum spins S would have mean-field and Curie–Weiss temperatures (S + 1)/S times as large as these classical ones.", "With a U the couplings and magnons may still be too strong. Classical spins order too low, which can hide that in the temperature.", "The remaining notes are on the crystal's structure and ground state.", "With spin–orbit coupling a gap in r²SCAN+U is usually too narrow, so it needn't be nearer the real one than the gap without.", "r²SCAN+U can choose the wrong magnetic order, or give one to a crystal that really has none."], "caution": "Some of these results are doubtful; see the notes after them.", "structure": {"cell": {"a": 6.744, "b": 9.195, "c": 7.826, "beta": 114.41}, "sites": [["Li", "4e", 0, 0.0567, 0.25], ["Ca", "4e", 0, 0.4196, 0.25], ["Pu", "4c", 0.25, 0.25, 0], ["O", "4e", 0, 0.6668, 0.25], ["O", "8f", 0.0351, 0.2032, 0.0879], ["O", "8f", 0.2475, 0.4454, 0.0987]], "relaxed_in": "r²SCAN+U (U = 1 eV on Pu)", "starting_structure": "a calculated one from the Alexandria database"}, "values": {"neel_temperature_K": null}, "ground_state": {"method": "r²SCAN+U", "program": "dft", "energy_above_hull_meV_per_atom": 52, "magnetic_order": "antiferromagnetic"}, "notes_on_the_results": {"notes": ["Because of the f moments of Pu, none of the figures below is given as a value.", "They are fitted to E = −Σ J e·e over pairs of unit vectors, so a positive J favours parallel spins. There are 8 couplings, out to 7.9 Å, which take in those of longer bonds. Of the couplings, 2 are too small to tell from none, and taken as none. The fit has no separate term for one bond within that reach, at 7.75 Å, so its coupling is either missing or taken in by others. The fit misses the energies by 0.00 meV per spin, where those energies span 4.6 meV per spin. The spins are Pu 1.0 μB, by the orders' net moments. Spin–orbit coupling is left out, and the functional describes the f moments of Pu badly, so what follows may be far from the truth. One of the orders lies 0.19 meV per spin below the calculated order.", "The chief couplings in meV, each with the first atom's number of such neighbours and how their spins lie: Pu–Pu −2.03 (2 at 3.97 Å, opposed), −0.10 (2 at 5.70 Å, parallel), −0.01 (4 at 6.04 Å, opposed), −0.15 (2 at 6.13 Å, opposed), −0.01 (2 at 6.74 Å, parallel), +0.07 (2 at 7.94 Å, parallel).", "All of one atom's couplings add up to: Pu +4.32 meV. In such a sum each counts as positive where it favours this order. In the model, parallel spins lie 4.4 meV per spin above this order, with the structure held.", "Cooled in UppASD, the model ends in another collinear order, 0.18 meV per spin below this order. That gain is 7.8% of the cooled state's energy. In that state the Pu–Pu pairs at 5.70 Å that are parallel in this order have a mean cosine of −1.00, and the Pu–Pu pairs at 6.04 Å that are opposed in this order have a mean cosine of +1.00.", "In a classical Monte Carlo (UppASD) the cooled state orders at 7.6 K, against 18 K in mean field. That state isn't the collinear order that was calculated. The Curie–Weiss temperature is −17 K for these classical spins.", "The remaining notes are on the crystal's structure and ground state.", "The ground state's moments on plutonium are the spins alone, without the orbital moments that spin–orbit coupling brings. The real moments on plutonium, and their order, may be quite different, or they may vanish."]}, "run_times": {"this_property": ["r²SCAN+U single point, 18 runs (spin-polarised): from 23 s (16 atoms, 45 k-points) to 92 s (32 atoms, 24 k-points) on 16 vCPUs (Intel Xeon), summing to 14 min.", "r²SCAN+U single point (16 atoms, 45 k-points, spin-polarised): 31 s on 4 vCPUs (Intel Xeon).", "UppASD, classical Heisenberg Monte Carlo temperature scan with the model's ground state (2 spins and 14 couplings per cell, supercells of some thousands of spins): 25 s on 16 vCPUs (Intel Xeon).", "Together these used 4.0 vCPU-hours."]}}